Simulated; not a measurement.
{"formula": "SrSn3O4", "space_group": "P-62c", "property": "electronic permittivity and Born charges", "method": {"name": "HSE06 perturbation theory, with the ions held, on the structure from r²SCAN", "program": "dft", "known_error": "In our tests of HSE06 on 19 crystals without moments, the electronic permittivity was typically 2% from the measured one, and at worst 35% too low."}, "notes": ["The indices and the reflectance, at normal incidence, hold well below the gap and above the vibrations, and the polarisability is by Clausius and Mossotti's relation. A single permittivity is a mean over directions, and the single index and the reflectance follow from the mean electronic permittivity. The principal indices are listed lowest first, and the birefringence is their spread.", "Tensors have x along a and y in the plane of a and b, and a Born tensor is that of the atom at its site's listed position, with a row for each direction of the field. An element's sites are numbered in the structure's order.", "The values leave out spin–orbit coupling.", "The remaining notes are on the crystal's structure and ground state.", "The gap in r²SCAN is typically 20 to 30% too narrow, by our tests."], "caution": "Some of these results are doubtful; see the notes after them.", "structure": {"cell": {"a": 7.501, "c": 5.97}, "sites": [["Sr", "2c", "1/3", "2/3", 0.25], ["Sn", "6h", 0.3423, 0.1632, 0.25], ["O", "2d", "2/3", "1/3", 0.25], ["O", "6g", 0.3898, 0, 0]], "relaxed_in": "r²SCAN", "starting_structure": "a calculated one, made by putting other elements into a structure from the Materials Project or the Crystallography Open Database and relaxing it with the learned potential PET-OMat"}, "values": {"electronic_permittivity": 5.54, "refractive_index": 2.35, "principal_refractive_indices": [2.322, 2.322, 2.418], "birefringence": 0.097, "reflectance_below_the_gap": 0.163, "electronic_polarisability_Å3_per_formula_unit": 20.9, "electronic_permittivity_tensor": [[5.39, 0, 0], [0, 5.39, 0], [0, 0, 5.85]], "born_charges_e": [{"site": "Sr", "mean": 2.72, "tensor": [[2.76, -0.02, 0], [0.02, 2.76, 0], [0, 0, 2.65]]}, {"site": "Sn", "mean": 2.65, "tensor": [[2.63, 0.21, 0], [0.32, 2.5, 0], [0, 0, 2.82]]}, {"site": "O1", "mean": -2.75, "tensor": [[-3.44, 0.55, 0], [-0.55, -3.44, 0], [0, 0, -1.37]]}, {"site": "O2", "mean": -2.64, "tensor": [[-2.41, 0, 0], [0, -2.27, -0.95], [0, -1.27, -3.25]]}]}, "ground_state": {"method": "r²SCAN", "program": "dft", "energy_above_hull_meV_per_atom": 72, "magnetic_order": "none"}, "notes_on_the_results": {"notes": ["The DFT code puts the error of ε∞ from its k-points at 0.069, or 1.2% of its mean, which is within the 5% that we allow.", "The structure's stability wasn't tested in HSE06. In r²SCAN a vibration at Γ is imaginary, at 97i cm⁻¹."]}, "run_times": {"this_property": ["HSE06 single point (16 atoms, 3×3×3 k-mesh): 22 s on 16 vCPUs (AMD EPYC).", "HSE06 DFPT permittivity and Born charges with their ground state (16 atoms, 3×3×3 k-mesh, 6×6×6 k-mesh for the field's response in a reduced basis, 2×2×2 k-mesh for the exact exchange in that response): 17 min on 32 vCPUs (AMD EPYC).", "Together these used 9.0 vCPU-hours."]}}